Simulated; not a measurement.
{"formula": "Sr3Ag", "space_group": "P4/mmm", "property": "Bader charges", "method": {"name": "r²SCAN, with Bader's analysis of the density", "program": "our DFT code", "known_error": "In our tests on over 100 crystals, our DFT code's and VASP's mean charges of an element differed by 0.01 e in the median, and by about 0.3 e at most, in perchlorates, where our DFT code's match a calculation with all the electrons."}, "notes": ["Sites are numbered by element in the order of the structure's list, and are given only where an element's atoms differ by 0.05 e or more.", "A Bader charge is not an oxidation state: in a salt it's usually smaller, and in an alloy it also counts how the atoms share the space.", "Our own script averages the atoms' charges, and gives any maximum of the density on a bond between two like atoms of a non-metal or metalloid to those atoms.", "Electrons between the atoms, as in an electride, count as an atom's unless the density has a maximum there."], "values": {"mean_charges_e": {"Sr": 0.58, "Ag": -1.73}, "charges_of_unlike_sites_e": {"Sr1": -0.01, "Sr2": 0.87}, "mean_basin_volumes_Å3": {"Sr": 40.2, "Ag": 47.5}}, "structure": {"cell": {"a": 4.007, "c": 10.479}, "sites": [["Sr", "1a", 0, 0, 0], ["Sr", "2h", 0.5, 0.5, 0.3202], ["Ag", "1b", 0, 0, 0.5]], "relaxed_in": "r²SCAN", "starting_structure": "a calculated one from the Alexandria database"}, "ground_state": {"method": "r²SCAN", "program": "our DFT code", "energy_above_hull_meV_per_atom": 36, "magnetic_order": "none"}, "notes_on_the_results": {"notes": ["The remaining notes are on the crystal's structure and ground state.", "Another structure of this formula, one from Alexandria in space group Pnma, lies 36 meV per atom below the crystal."]}, "run_times": {"this_property": ["Our DFT code, r²SCAN single point with Bader charges (4 atoms, 1,296 k-points): 20 s on 4 vCPUs (Intel Xeon)."]}}